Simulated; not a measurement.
{"property": "adsorption energy", "adsorbate": "MoOCl4", "adsorbate_name": "tetrachlorooxomolybdenum", "adsorbate_formula": "Cl4MoO", "surface": "Mo(110), with half a layer of O in threefold hollows (2×1)", "series": ["Adsorption of compounds of Mo on Mo(110), with half a layer of O in threefold hollows (2×1), changing the ligands", "Adsorption of MoOCl4 on metals with adsorbed O, changing the metal, with its usual cover of O", "Adsorption of MoOCl4 on the metals, nitrides and oxides that meet in selective deposition, changing the surface"], "definition": "The energy of the slab with one adsorbate, less those of the relaxed clean slab and the free adsorbate, so that a negative one means binding. It has no zero-point, thermal or spin–orbit term.", "method": "Plane-wave PAW DFT, with a dipole correction and Gaussian smearing of 0.2 eV, extrapolated to none. r²SCAN+rVV10 relaxed the slabs at a cutoff of 570 eV with a Γ-centred 3×3 mesh. rev-vdW-DF2 and vdW-DF2 each relaxed the lowest structure and its references again, with no search of its own (so a looser form may be lower in it) and with the slab scaled to its own lattice, at 510 eV (570 for vdW-DF2). The free adsorbate is in a box, at Γ with 0.01 eV of smearing. The DFT code's cutoffs are the middle of a smooth edge, and its single points have its search for lower electronic states. Its runs with the adsorbate are spin-polarised, with a free moment.", "slab": "The slab was cut from the bulk crystal, with 4 atomic layers. The lowest 2 are held at the bulk's places. Its cell has 64 Mo and 8 O, and one adsorbate on one side, which is 0.89 per nm².", "search": "The learned potential PET-MAD with D3 and another learned potential proposed poses from 208 starts and 48 further moves. DFT took a few steps in 13 trials, and went on to relax 5. The search was for the whole molecule, and didn't look for its reactions, whose products may lie much lower. Starts were put in contact, so a barrier may lie between the gas and a structure here.", "known_errors": "This sort of face wasn't checked against measurements. On others r²SCAN+rVV10 mostly bound small adsorbates too strongly, with mean errors of 23% for atoms, radicals and CO on bare metals, 31% for other molecules there and 41% on bare conducting compounds. Against the RPA on its own structures, on Cu, Ru, Mo and TiN, r²SCAN+rVV10 bound molecules more strongly by 0.42 eV on average (44%, in 38 cases), and atoms and radicals by 0.45 eV (12%, in 17). rev-vdW-DF2 did so by 21% and 13%. In 70 random cases, two searches that were at least as thorough as this one differed by over 0.05 eV in five (by up to 1.2 eV, or about 50%), and in a sixth only one of them found a minimum with the molecule whole. So a lower structure is missed in a few per cent or more. In 25 cases, 1.3 to 2 times the area moved the energy by 0.02 eV on average (1%), and 0.19 at most. On ten metallic faces two more held layers moved CO's and O's energies by 0.06 eV on average (2%), and by 0.13 at most.", "notes": ["The pattern of O is borrowed from W(110)."], "doubts": ["Some of these results are doubtful; see the notes after them."], "adsorption_energy_eV": {"r²SCAN+rVV10": -3.41, "rev-vdW-DF2": -2.67, "vdW-DF2": null}, "why_null": {"vdW-DF2": "It didn't keep this form in that functional. It is split into Cl3MoO (bonded to the surface's Mo and O) and Cl (bonded to the surface's Mo). Within the adsorbate 1 Mo–Cl bond opened."}, "agreement": "The 2 functionals agree on the sign. They span 0.74 eV, or 22% of r²SCAN+rVV10's value.", "lower_product_from_another_start": {"about": "So in r²SCAN+rVV10 the whole adsorbate is at best metastable. The barrier to this wasn't calculated and may be high, and other products may lie lower.", "spin": "Unlike the main structure, this one was calculated without spin, and wasn't tested for a magnetic state.", "binding": "It is split into Cl3MoO (bonded to the surface's Mo and O) and Cl (bonded to the surface's Mo). Within the adsorbate 1 Mo–Cl bond opened.", "energy_from_the_same_zero_eV": {"r²SCAN+rVV10": -3.76, "rev-vdW-DF2": -3.26, "vdW-DF2": -2.58}}, "in_r²SCAN+rVV10": {"geometry": {"about": "A bond here is a distance within 0.4 Å of the sum of two covalent radii, or 0.3 Å with H.", "binding": "Its O is bonded to 3 Mo of the surface; 1 of its Cl is bonded to 2 Mo of the surface; its Mo is bonded to 1 O of the surface.", "bonds_to_the_surface": {"adsorbate O (which had bonds to 1 Mo) to surface Mo (which had 1 O among its neighbours)": {"ang": [2.05, 2.18], "bond_index_ICOBI": [0.44, 0.34]}, "adsorbate Cl (which had bonds to 1 Mo) to surface Mo (which had 1 O among its neighbours)": {"ang": [2.5], "bond_index_ICOBI": [0.34]}, "adsorbate Cl (which had bonds to 1 Mo) to surface Mo (which had 2 O among its neighbours)": {"ang": [2.57], "bond_index_ICOBI": [0.27]}, "adsorbate O (which had bonds to 1 Mo) to surface Mo (which had 2 O among its neighbours)": {"ang": [2.22], "bond_index_ICOBI": [0.3]}, "adsorbate Mo (which had bonds to 4 Cl and 1 O) to surface O (which had bonds to 3 Mo)": {"ang": [2.31], "bond_index_ICOBI": [0.25]}}, "height_of_its_lowest_O_over_the_outermost_O_ang": 0.21, "its_most_changed_bonds_free_and_adsorbed_ang": {"Mo–Cl": [[2.289, 2.759], [2.289, 2.258], [2.289, 2.26], [2.289, 2.265]], "Mo–O": [[1.651, 2.061]]}, "largest_move_in_the_slab_but_for_H_ang": {"O": 0.14}, "shortest_distance_to_its_periodic_images_ang": 7.24}, "parts_of_the_energy_eV": {"straining_the_slab": 0.31, "straining_the_adsorbate": 3.85, "joining_the_two_in_those_shapes": -7.57}, "rVV10's_term_within_the_whole_eV": -0.74, "bader_charges_e": {"net_on_the_adsorbate's_atoms": -1.13, "at_its_closest_bonds_before_and_after": {"surface Mo (which had 1 O among its neighbours)": [0.37, 0.62], "adsorbate Cl (which had bonds to 1 Mo)": [-0.44, -0.56], "adsorbate O (which had bonds to 1 Mo)": [-0.65, -1.16], "surface Mo (which had 2 O among its neighbours)": [0.62, 0.76]}}, "dipole_of_the_free_adsorbate_debye": 0.21, "work_function_clean_and_covered_eV": [5.17, 5.97], "d_band_centre_of_the_clean_site_from_the_fermi_level_eV": {"Mo": -0.37}, "moments_muB": {"free_adsorbate": 0.0, "clean_slab": 0.0, "slab_with_the_adsorbate": 1.99, "of_which_on_the_adsorbate_by_hirshfeld": 1.86}, "vibrations": {"about": "Harmonic and unscaled. The slab is fixed but for atoms bonded to the adsorbate (unless 6.5 or more times as heavy as their partner), so some modes are partly the slab's. The zero-point change is with all of it fixed. The adsorbed list has only modes with over 12% of their kinetic energy on the adsorbate, so it may lack the Mo–O stretching against the surface, in which mostly the slab's lighter atom moves. Modes against the surface are rough, and those under 100 cm⁻¹ aren't listed.", "free_per_cm": [1054, 408, 406, 394, 307, 260, 259, 224, 175, 158, 157], "adsorbed_per_cm": [526, 512, 448, 416, 400, 393, 377, 366, 302, 281, 225, 220, 204, 199, 186, 172, 163, 158, 155, 140, 130, 115, 102, 101], "change_of_zero_point_energy_on_adsorption_eV": 0.0}, "structure": {"about": "In Å, from the slab's nearest atom, with z along the outward normal.", "cell_ang": [[10.891, 0.0, 0.0], [-3.63, 10.268, 0.0], [0.0, 0.0, 29.0]], "adsorbate": ["Mo 0.00 0.53 3.08", "O -1.14 0.94 1.42", "Cl 0.28 2.60 3.94", "Cl 1.82 -0.42 4.04", "Cl -1.74 0.05 4.44", "Cl -0.35 -2.07 2.22"], "nearest_atoms_of_the_slab": ["Mo 0.00 0.00 0.00", "Mo -1.01 2.65 0.07", "Mo -2.66 0.00 0.10", "O 1.41 0.89 1.30", "Mo 0.91 -2.51 0.10", "Mo -1.75 -2.57 0.12", "O 0.50 3.50 1.18", "O -4.09 0.96 1.20", "O 2.42 -1.65 1.21", "O -3.21 -1.65 1.21", "O -2.29 -4.26 1.20", "Mo -3.60 2.57 0.06", "Mo -1.76 1.28 -2.16", "Mo 1.89 2.52 0.09", "Mo -0.85 -5.15 0.08"]}}, "as_the_other_functionals_relaxed_it": {"rev-vdW-DF2": {"lattice_longer_by_percent": 0.1, "bond_from_its_O_to_Mo_ang": 2.06}}, "orbital_levels_from_the_vacuum_eV": {"about": "An empty level within 1.2 eV of the vacuum is left out.", "r²SCAN+rVV10": {"free_adsorbate": {"highest_filled": -7.88, "lowest_empty": -6.22}}}, "notes_on_the_results": {"doubts": ["It counts as whole, but has 1 Mo–O and 1 Mo–Cl bonds stretched by over 18%, and so has gone part of the way to a reaction."]}, "runs_below": "They are those on the slab with its adsorbate, and any that ran out of memory. The references' had like inputs, and are left out with their warnings. The first steps were stopped after six on purpose, which the DFT code can call a failure.", "run_times": ["relaxations with a learned potential, and not DFT (78 atoms): 22 s on one shared H100.", "search for poses with the learned potential PET-MAD-S 1.6.0 and D3 (78 atoms): 711 s on 16 vCPUs (AMD EPYC).", "r²SCAN+rVV10 first steps from several poses in the DFT code, 4 runs (78 atoms): 1,460 to 2,375 s each on 8 vCPUs (AMD EPYC, Intel Xeon).", "r²SCAN+rVV10 relaxation, 5 runs (78 atoms): 439 to 938 s each on 8 vCPUs (AMD EPYC).", "r²SCAN+rVV10 forces at displaced structures, for vibrations, in the DFT code (78 atoms): 11,974 s on 8 vCPUs (AMD EPYC).", "r²SCAN+rVV10 single point, 2 runs (78 atoms): 276 to 1,642 s each on 16 vCPUs (AMD EPYC, Intel Xeon).", "r²SCAN+rVV10 relaxation (78 atoms): 908 s on 16 vCPUs (Intel Xeon).", "run in the DFT code that needed more memory, 2 runs: 435 to 717 s each on 16 vCPUs (AMD EPYC).", "r²SCAN+rVV10 single point (78 atoms): 735 s on 32 vCPUs (AMD EPYC).", "run in the DFT code that needed more memory, 2 runs: 330 to 353 s each on 8 vCPUs (AMD EPYC).", "rev-vdW-DF2 relaxation (78 atoms): 376 s on 16 vCPUs (AMD EPYC).", "rev-vdW-DF2 single point, 2 runs (78 atoms): 82 to 283 s each on 16 vCPUs (AMD EPYC).", "vdW-DF2 relaxation, 2 runs (78 atoms): 266 to 591 s each on 16 vCPUs (AMD EPYC).", "vdW-DF2 single point (78 atoms): 240 s on 32 vCPUs (AMD EPYC).", "rev-vdW-DF2 relaxation (78 atoms): 324 s on 8 vCPUs (AMD EPYC).", "vdW-DF2 single point (78 atoms): 105 s on 16 vCPUs (AMD EPYC).", "r²SCAN+rVV10 forces at displaced structures, for vibrations, in the DFT code (78 atoms): 8,732 s on 32 vCPUs (AMD EPYC)."]}